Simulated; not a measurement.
{"formula": "Ag3InGa8Se14", "space_group": "Cm", "property": "refractive index and optical absorption", "method": {"name": "r²SCAN+rVV10 by independent particles, moved to HSE06's gap, without excitons, local fields, phonons or spin–orbit coupling", "program": "dft", "known_error": "In our tests on 54 crystals with direct gaps over 1.2 eV, it missed the refractive index measured below the gap by 3% on average, while Abbe numbers were about a quarter too high, and absorption near the edge was often only half the measured."}, "notes": ["The onsets share the error of HSE06's gap. In our tests on 80 compounds of Cu or Ag, HSE06 missed the measured gap by 0.35 eV on average, and was usually too narrow.", "Coordinates of k are in the reciprocal axes of the conventional cell.", "The remaining notes are on the crystal's structure and ground state.", "r²SCAN+rVV10 puts Cu's and Ag's filled d levels too high, so such a compound's gap is typically 0.6 to 1.1 eV too narrow, and can close."], "values": {"refractive_index_at_long_wavelengths": 2.65, "electronic_permittivity": 7.04, "refractive_index_at_589_nm": 2.9, "refractive_index_at_589_nm_by_polarisation": {"nearly perpendicular to the ab plane": 2.89, "along b": 2.9, "at 6° from a": 2.92}, "birefringence_at_long_wavelengths": 0.01, "birefringence_at_589_nm": 0.023, "abbe_number": null, "onset_of_direct_absorption_at_1_per_μm_eV": 2.63, "onset_above_band_gap_eV": 0.14, "onset_of_direct_absorption_at_10_per_μm_eV": 2.96, "direct_absorption_at_589_nm_per_μm": 0, "efficiency_of_an_ideal_solar_cell_0.5_μm_thick_by_direct_absorption_percent": 9.3}, "structure": {"cell": {"a": 12.87, "b": 11.66, "c": 9.647, "beta": 115.99}, "sites": [["Ag", "2a", 0, 0, 0], ["Ag", "2a", 0.2051, 0, 0.7884], ["Ag", "2a", 0.4215, 0, 0.5436], ["In", "2a", 0.5525, 0, 0.0316], ["Ga", "4b", 0.109, 0.1666, 0.3664], ["Ga", "4b", 0.2011, 0.3305, 0.7697], ["Ga", "4b", 0.3039, 0.1651, 0.1619], ["Ga", "4b", 0.4055, 0.3293, 0.5651], ["Se", "2a", 0.2037, 0, 0.5094], ["Se", "2a", 0.4219, 0, 0.2768], ["Se", "2a", 0.7744, 0, 0.9237], ["Se", "2a", 0.9845, 0, 0.7104], ["Se", "4b", 0.0044, 0.325, 0.7312], ["Se", "4b", 0.1084, 0.1941, 0.1208], ["Se", "4b", 0.2017, 0.3383, 0.5147], ["Se", "4b", 0.3235, 0.1805, 0.926], ["Se", "4b", 0.404, 0.3386, 0.3123]], "relaxed_in": "r²SCAN+rVV10", "starting_structure": "a guess, made by putting other elements into another crystal's structure, and relaxing or resizing it with learned potentials"}, "ground_state": {"method": "r²SCAN+rVV10", "program": "dft", "energy_above_hull_meV_per_atom": 5, "magnetic_order": "none"}, "notes_on_the_results": {"notes": ["Every transition is moved up by 0.56 eV, which makes the least direct gap 2.62 eV, as in HSE06. The band gap in HSE06 is 2.49 eV, and without phonons nothing is absorbed between the two.", "The transition across r²SCAN+rVV10's least direct gap, at a point near k = (0.22, 0, −0.12), is allowed: its Kane energy 2|p|²/m is 1.41 eV, as a mean over polarisations.", "Some polarisation reaches 1 per μm at 2.62 eV, and at 2.71 eV all of them do, a spread of 0.09 eV. The first polarisation lies at 23° from a and the last at 44° from c, 85° apart.", "Up to 10 eV, the mean ε₂, smoothed by 0.1 eV, has a peak of 9.9 at 6.3 eV.", "The mean index rises by 0.3034 from 656 to 486 nm, for an Abbe number of 6.3, which doesn't count, since the crystal absorbs at or near those wavelengths.", "Sunlight (AM1.5G) offers 6.3 mA/cm² above the band gap of 2.49 eV, of which a film 500 nm thick on a mirror, with no reflection at its front, absorbs 4.6 by direct transitions. With only the radiative loss of a perfect absorber with that gap, a film's efficiency would be 9.3%."]}, "run_times": {"this_property": ["HSE06 single point with band energies (26 atoms, 18 k-points, bands at 6 k-points): 67 s on 32 vCPUs (AMD EPYC).", "r²SCAN+rVV10 single point with independent-particle optics (26 atoms, 32 k-points, 317 bands, k·p interpolation between the k-points): 89 s on 16 vCPUs (AMD EPYC).", "r²SCAN+rVV10 single point with independent-particle optics (26 atoms, 32 k-points, 1 k-point for the optics, 45 empty bands): 71 s on 16 vCPUs (Intel Xeon).", "Together these used 78 vCPU-minutes."]}}